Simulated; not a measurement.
{"series": "Ions by the loss of OSiH3 from Si(OSiH3)X, in the gas", "what_changes": "the ligand X", "about": "These values are gathered from the members' own records, and the series may have further members that aren't given here. A pair of members is compared in the methods that have both. The methods disagree on it if two put it in opposite orders, each by more than any stated margin, and it's otherwise too close to tell if one is within that margin. Signs are counted likewise. A percentage is null where the mean size is within the margin. Agreement between methods doesn't show that they're right.", "quantities": [{"quantity": "the threshold at 0 K of dissociative attachment, with the electron on what is lost, in eV", "methods_and_checks": ["A threshold is the least energy that an electron has to bring for the parts at rest, with no barrier or resonance calculated, and a negative one means that the step gives out energy. Single points in PySCF, in a triple-zeta basis with diffuse functions (quadruple zeta for CCSD(T)), on ωB97X-D3(BJ) structures, with a shared spin–orbit shift and, unless the value is vertical, zero-point energy. A member may never have been made. Each ion has the lowest form that any start reached. Other isomers weren't searched for, and may lie lower. Thresholds of attachment aren't checked against measurements."], "members": [{"member": "e⁻ + SiH(OSiH3) → SiH + SiH3O⁻ (X = H)", "ωB97M-V": 2.15, "PBE0-D3(BJ)": 2.02, "r²SCAN-D4": 1.95, "B2GP-PLYP-D3(BJ)": 2.11, "CCSD(T)": 2.07}, {"member": "e⁻ + SiMe(OSiH3) → SiMe + SiH3O⁻ (X = Me)", "ωB97M-V": 2.26, "PBE0-D3(BJ)": 2.11, "r²SCAN-D4": 2.06, "B2GP-PLYP-D3(BJ)": 2.23, "CCSD(T)": 2.19}, {"member": "e⁻ + SiF(OSiH3) → SiF + SiH3O⁻ (X = F)", "ωB97M-V": 2.55, "PBE0-D3(BJ)": 2.4, "r²SCAN-D4": 2.37, "B2GP-PLYP-D3(BJ)": 2.51, "CCSD(T)": 2.48}, {"member": "e⁻ + SiCl(OSiH3) → SiCl + SiH3O⁻ (X = Cl)", "ωB97M-V": 2.35, "PBE0-D3(BJ)": 2.2, "r²SCAN-D4": 2.15, "B2GP-PLYP-D3(BJ)": 2.32, "CCSD(T)": 2.27}], "agreement": {"margin": 0.05, "all methods": {"on_each_member's_sign": {"agree": 4, "disagree": 0}, "on_each_pair's_order": {"agree": 6, "disagree": 0}}, "PBE0-D3(BJ) against ωB97M-V": {"on_each_member's_sign": {"agree": 4, "disagree": 0}, "on_each_pair's_order": {"agree": 6, "disagree": 0}, "mean_difference": -0.145, "mean_absolute_difference_as_percent_of_the_mean_size": 6.2, "mean_absolute_difference_in_changes_between_members_as_percent_of_their_mean_size": 4.7}, "r²SCAN-D4 against ωB97M-V": {"on_each_member's_sign": {"agree": 4, "disagree": 0}, "on_each_pair's_order": {"agree": 6, "disagree": 0}, "mean_difference": -0.195, "mean_absolute_difference_as_percent_of_the_mean_size": 8.4, "mean_absolute_difference_in_changes_between_members_as_percent_of_their_mean_size": 4.7}, "B2GP-PLYP-D3(BJ) against ωB97M-V": {"on_each_member's_sign": {"agree": 4, "disagree": 0}, "on_each_pair's_order": {"agree": 6, "disagree": 0}, "mean_difference": -0.035, "mean_absolute_difference_as_percent_of_the_mean_size": 1.5, "mean_absolute_difference_in_changes_between_members_as_percent_of_their_mean_size": 3.1}, "CCSD(T) against ωB97M-V": {"on_each_member's_sign": {"agree": 4, "disagree": 0}, "on_each_pair's_order": {"agree": 6, "disagree": 0}, "mean_difference": -0.075, "mean_absolute_difference_as_percent_of_the_mean_size": 3.2, "mean_absolute_difference_in_changes_between_members_as_percent_of_their_mean_size": 3.1}}}, {"quantity": "the threshold at 0 K of dissociative ionisation, in eV", "methods_and_checks": ["A threshold is the least energy that an electron has to bring for the parts at rest, with no barrier or resonance calculated, and a negative one means that the step gives out energy. Single points in PySCF, in a triple-zeta basis with diffuse functions (quadruple zeta for CCSD(T)), on ωB97X-D3(BJ) structures, with a shared spin–orbit shift and, unless the value is vertical, zero-point energy. A member may never have been made. Each ion has the lowest form that any start reached. Other isomers weren't searched for, and may lie lower. The check that follows covers only the members that are marked as within it. On 16 measured thresholds of dissociative ionisation (of halomethanes, three hydrides and three carbonyls), ωB97M-V is off by a mean of 0.25 eV (2.1%), which passes the limit of 3% that was set beforehand, as do its trends."], "members": [{"member": "e⁻ + SiH(OSiH3) → SiH⁺ + SiH3O + 2 e⁻ (X = H)", "ωB97M-V": 13.04, "PBE0-D3(BJ)": 13.15, "r²SCAN-D4": 13.24, "B2GP-PLYP-D3(BJ)": 13.18, "CCSD(T)": 13.25}, {"member": "e⁻ + SiMe(OSiH3) → SiMe⁺ + SiH3O + 2 e⁻ (X = Me)", "ωB97M-V": 12.21, "PBE0-D3(BJ)": 12.26, "r²SCAN-D4": 12.31, "B2GP-PLYP-D3(BJ)": 12.39, "CCSD(T)": 12.46}, {"member": "e⁻ + SiF(OSiH3) → SiF⁺ + SiH3O + 2 e⁻ (X = F)", "ωB97M-V": 12.87, "PBE0-D3(BJ)": 12.98, "r²SCAN-D4": 13.02, "B2GP-PLYP-D3(BJ)": 13.05, "CCSD(T)": 13.1}, {"member": "e⁻ + SiCl(OSiH3) → SiCl⁺ + SiH3O + 2 e⁻ (X = Cl)", "ωB97M-V": 12.64, "PBE0-D3(BJ)": 12.7, "r²SCAN-D4": 12.71, "B2GP-PLYP-D3(BJ)": 12.8, "CCSD(T)": 12.84}], "agreement": {"margin": 0.05, "all methods": {"on_each_member's_sign": {"agree": 4, "disagree": 0}, "on_each_pair's_order": {"agree": 6, "disagree": 0}}, "PBE0-D3(BJ) against ωB97M-V": {"on_each_member's_sign": {"agree": 4, "disagree": 0}, "on_each_pair's_order": {"agree": 6, "disagree": 0}, "mean_difference": 0.0825, "mean_absolute_difference_as_percent_of_the_mean_size": 0.7, "mean_absolute_difference_in_changes_between_members_as_percent_of_their_mean_size": 8.5}, "r²SCAN-D4 against ωB97M-V": {"on_each_member's_sign": {"agree": 4, "disagree": 0}, "on_each_pair's_order": {"agree": 6, "disagree": 0}, "mean_difference": 0.13, "mean_absolute_difference_as_percent_of_the_mean_size": 1.0, "mean_absolute_difference_in_changes_between_members_as_percent_of_their_mean_size": 16.2}, "B2GP-PLYP-D3(BJ) against ωB97M-V": {"on_each_member's_sign": {"agree": 4, "disagree": 0}, "on_each_pair's_order": {"agree": 6, "disagree": 0}, "mean_difference": 0.165, "mean_absolute_difference_as_percent_of_the_mean_size": 1.3, "mean_absolute_difference_in_changes_between_members_as_percent_of_their_mean_size": 5.1}, "CCSD(T) against ωB97M-V": {"on_each_member's_sign": {"agree": 4, "disagree": 0}, "on_each_pair's_order": {"agree": 6, "disagree": 0}, "mean_difference": 0.223, "mean_absolute_difference_as_percent_of_the_mean_size": 1.8, "mean_absolute_difference_in_changes_between_members_as_percent_of_their_mean_size": 6.3}}}, {"quantity": "the threshold at 0 K of dissociative attachment, with the electron on what remains, in eV", "methods_and_checks": ["A threshold is the least energy that an electron has to bring for the parts at rest, with no barrier or resonance calculated, and a negative one means that the step gives out energy. Single points in PySCF, in a triple-zeta basis with diffuse functions (quadruple zeta for CCSD(T)), on ωB97X-D3(BJ) structures, with a shared spin–orbit shift and, unless the value is vertical, zero-point energy. A member may never have been made. Each ion has the lowest form that any start reached. Other isomers weren't searched for, and may lie lower. Thresholds of attachment aren't checked against measurements."], "members": [{"member": "e⁻ + SiH(OSiH3) → SiH⁻ + SiH3O (X = H)", "ωB97M-V": 4.19, "PBE0-D3(BJ)": 3.72, "r²SCAN-D4": 3.57, "B2GP-PLYP-D3(BJ)": 4.18, "CCSD(T)": 4.09}, {"member": "e⁻ + SiMe(OSiH3) → SiMe⁻ + SiH3O (X = Me)", "ωB97M-V": 4.72, "PBE0-D3(BJ)": 4.27, "r²SCAN-D4": 4.14, "B2GP-PLYP-D3(BJ)": 4.69, "CCSD(T)": 4.62}, {"member": "e⁻ + SiF(OSiH3) → SiF⁻ + SiH3O (X = F)", "ωB97M-V": 4.97, "PBE0-D3(BJ)": 4.51, "r²SCAN-D4": 4.42, "B2GP-PLYP-D3(BJ)": 4.95, "CCSD(T)": 4.91}, {"member": "e⁻ + SiCl(OSiH3) → SiCl⁻ + SiH3O (X = Cl)", "ωB97M-V": 4.41, "PBE0-D3(BJ)": 3.96, "r²SCAN-D4": 3.86, "B2GP-PLYP-D3(BJ)": 4.36, "CCSD(T)": 4.31}], "agreement": {"margin": 0.05, "all methods": {"on_each_member's_sign": {"agree": 4, "disagree": 0}, "on_each_pair's_order": {"agree": 6, "disagree": 0}}, "PBE0-D3(BJ) against ωB97M-V": {"on_each_member's_sign": {"agree": 4, "disagree": 0}, "on_each_pair's_order": {"agree": 6, "disagree": 0}, "mean_difference": -0.458, "mean_absolute_difference_as_percent_of_the_mean_size": 10.0, "mean_absolute_difference_in_changes_between_members_as_percent_of_their_mean_size": 2.6}, "r²SCAN-D4 against ωB97M-V": {"on_each_member's_sign": {"agree": 4, "disagree": 0}, "on_each_pair's_order": {"agree": 6, "disagree": 0}, "mean_difference": -0.575, "mean_absolute_difference_as_percent_of_the_mean_size": 12.6, "mean_absolute_difference_in_changes_between_members_as_percent_of_their_mean_size": 9.1}, "B2GP-PLYP-D3(BJ) against ωB97M-V": {"on_each_member's_sign": {"agree": 4, "disagree": 0}, "on_each_pair's_order": {"agree": 6, "disagree": 0}, "mean_difference": -0.0275, "mean_absolute_difference_as_percent_of_the_mean_size": 0.6, "mean_absolute_difference_in_changes_between_members_as_percent_of_their_mean_size": 4.9}, "CCSD(T) against ωB97M-V": {"on_each_member's_sign": {"agree": 4, "disagree": 0}, "on_each_pair's_order": {"agree": 6, "disagree": 0}, "mean_difference": -0.09, "mean_absolute_difference_as_percent_of_the_mean_size": 2.0, "mean_absolute_difference_in_changes_between_members_as_percent_of_their_mean_size": 4.5}}}]}